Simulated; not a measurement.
{"formula": "CuAl0.375In0.625S2", "space_group": "I-42d", "property": "random alloy", "of": {"alloy": "CuAl1-xInxS2", "x": 0.625}, "method": {"name": "r²SCAN on a special quasirandom cell of 128 atoms, at 0 K and without the entropy of mixing; the gap is HSE06's without spin–orbit coupling, self-consistent on one k-point, plus what a dense mesh adds in the end members, and with degenerate band edges averaged", "program": "The DFT code, and icet 4.0 for the arrangement", "known_error": "In our tests on 14 alloys of tetrahedral semiconductors, the gap (with spin–orbit coupling, where that was calculated) was on average 0.2 eV narrower than the measured one (mostly at low temperature); outside the nitrides the bowing was on average 0.1 eV off, and usually too small; and six alloys' interaction parameters lay on average 0.03 eV from those fitted to phase diagrams, usually above."}, "notes": ["The gap with spin–orbit coupling is HSE06's, less the 0.02 eV that the coupling takes from the end members' gaps in r²SCAN, in proportion.", "The distances are means over each shared site's 4 nearest atoms."], "values": {"band_gap_eV": 1.75, "band_gap_with_spin_orbit_eV": 1.73, "gap_type": "direct", "valence_top_at": "Γ", "conduction_bottom_at": "Γ", "bowing_at_this_x_eV": 0.81, "end_members_gaps_in_this_structure_eV": {"CuAlS2": 3.16, "CuInS2": 1.2}, "mixing_energy_meV_per_atom": 8.9, "interaction_parameter_eV_per_shared_site": 0.152, "formation_energy_eV_per_atom": -0.755, "density_g_per_cm3": 4.33, "volume_Å3_per_atom": 20.1, "volume_above_vegards_law_percent": 0.0, "mean_nearest_neighbour_distances_Å": {"Al–S": 2.28, "In–S": 2.48}}, "structure": {"cell": {"a": 5.432, "c": 10.899}, "sites": [["Cu", "4a", 0, 0, 0], [{"Al": 0.375, "In": 0.625}, "4b", 0, 0, 0.5], ["S", "8d", 0.235, 0.25, 0.125]], "relaxed_in": "r²SCAN", "starting_structure": "one between the relaxed CuAlS2 and CuInS2, both begun in the structure of CuAlS2, which is a measured one from the Crystallography Open Database"}, "ground_state": {"method": "r²SCAN", "program": "dft", "energy_above_hull_meV_per_atom": 9}, "notes_on_the_results": {"notes": ["The structure is the supercell's average, in CuAlS2's symmetry, and the atoms lie up to 0.19 Å from its sites. A learned potential took the relaxation's first steps, and DFT finished it.", "The formation energy is relative to fcc Cu, tetragonal In, fcc Al and orthorhombic S₈."]}, "run_times": {"this_property": ["r²SCAN single point, 3 runs (8 atoms): from 7 s (128 k-points) to 10 s (245 k-points) on 4 vCPUs (AMD EPYC), summing to 26 s.", "r²SCAN relaxation (8 atoms, 75 k-points, 4 steps): 9 s on 4 vCPUs (AMD EPYC).", "r²SCAN single point with band energies, 3 runs (8 atoms): from 6 s (75 k-points, bands at 11 k-points) to 11 s (75 k-points, bands at 61 k-points) on 4 vCPUs (AMD EPYC), summing to 24 s.", "The learned potential PET-MAD, first guess at the structure, which DFT may not use (8 atoms): 16 s on 4 vCPUs (AMD EPYC).", "r²SCAN single point, 8 runs (8 atoms): from 6 s (75 k-points, light settings) to 12 s (128 k-points) on 4 vCPUs (AMD EPYC), summing to 73 s.", "r²SCAN relaxation, 2 runs (8 atoms): 9 s (75 k-points, 5 steps) and 12 s (147 k-points, 4 steps) on 4 vCPUs (AMD EPYC).", "r²SCAN relaxation (128 atoms, 2×2×2 k-mesh, 4 steps): 3.0 min on 16 vCPUs (AMD EPYC).", "r²SCAN single point with band energies, 3 runs (8 atoms): from 7 s (16 k-points, bands at 2 k-points) to 22 s (147 k-points, bands at 90 k-points) on 4 vCPUs (AMD EPYC), summing to 37 s.", "r²SCAN single point with band energies (128 atoms, 1 k-point, bands at 1 k-point): 26 s on 16 vCPUs (AMD EPYC).", "The learned potential PET-MAD, relaxations of the shaken end members, with the choice of their supercell (128 atoms): 84 s on 4 vCPUs (AMD EPYC).", "HSE06 single point with band energies, 2 runs (8 atoms, bands at 2 k-points): 13 s (75 k-points) and 18 s (16 k-points) on 16 vCPUs (AMD EPYC).", "HSE06 single point with band energies, 2 runs (8 atoms, bands at 2 k-points): 20 s (16 k-points) and 22 s (5×5×5 k-mesh) on 16 vCPUs (AMD EPYC).", "icet and the learned potential PET-MAD, search for a special quasirandom structure, and its relaxation to start DFT from (128 atoms): 54 s on 4 vCPUs (AMD EPYC).", "r²SCAN+SOC single point with band energies (8 atoms, 16 k-points, bands at 2 k-points): 15 s on 4 vCPUs (AMD EPYC).", "r²SCAN+SOC single point with band energies (8 atoms, 16 k-points, bands at 2 k-points): 19 s on 4 vCPUs (AMD EPYC).", "HSE06 single point with unfolded bands (128 atoms, 1 k-point, bands at 1 k-point): 20 min on 32 vCPUs (AMD EPYC).", "Together these used 12 vCPU-hours.", "Its runs, timed or not, include those on its pure end members."]}}